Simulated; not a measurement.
{"formula": "Ni2NbGa", "space_group": "Fm-3m", "property": "relaxed structure and ground state", "method": {"name": "revPBE", "program": "dft", "in_general": "The crystal is relaxed with density functional theory in a plane-wave PAW code, using revPBE, a GGA functional, with spin. DFT starts from a learned potential's guess (PET-MAD or PET-OMat) where that lies near the starting structure, and from the starting structure too where the guess goes far. A few collinear magnetic orders are tried wherever a moment survives, and the relaxation keeps the starting symmetry unless such an order lowers it. All this is at 0 K, for perfectly ordered crystals, without zero-point energy, spin–orbit coupling, a Hubbard U or long-range dispersion forces."}, "values": {"volume_Å3_per_atom": 13.64, "density_g_per_cm3": 8.52, "formation_energy_eV_per_atom": -0.335, "band_gap_eV": 0.0, "magnetic_order": "none"}, "structure": {"cell": {"a": 6.021}, "sites": [["Ni", "8c", 0.25, 0.25, 0.25], ["Nb", "4a", 0, 0, 0], ["Ga", "4b", 0.5, 0.5, 0.5]], "relaxed_in": "revPBE", "starting_structure": "a calculated one from the Materials Project", "before_relaxation": {"space_group": "Fm-3m", "cell": {"a": 5.947}, "sites": [["Ni", "8c", 0.25, 0.25, 0.25], ["Nb", "4a", 0, 0, 0], ["Ga", "4b", 0.5, 0.5, 0.5]]}}, "notes_on_the_results": {"notes": ["Relaxed Ni₂NbGa: space group Fm-3m, 4 atoms in the primitive cell, 13.64 Å³ per atom, 8.52 g/cm³", "Neighbours: Ni has 4 Ga at 2.61 Å, 4 Nb at 2.61 Å and 6 Ni at 3.01 Å. Nb has 8 Ni at 2.61 Å and 6 Ga at 3.01 Å. Ga has 8 Ni at 2.61 Å and 6 Nb at 3.01 Å.", "Formation energy: −0.335 eV per atom, from ferromagnetic fcc Ni (space group Fm-3m), bcc Nb (space group Im-3m) and α-Ga (space group Cmce).", "Magnetism: no moments. No lower state came from starting with parallel or opposed spins.", "Band gap (revPBE): none, so it is a metal. The density of states at the Fermi level, averaged over about 0.1 eV, is 0.59 per eV per atom."]}, "run_times": {"this_calculation": ["revPBE single point, 9 runs: from 4 s (4 atoms, 8×8×8 k-mesh, spin-polarised, light settings) to 22 s (8 atoms, 256 k-points, spin-polarised, light settings) on 4 vCPUs, summing to 78 s.", "revPBE relaxation, 2 runs (4 atoms): 13 s (9×9×9 k-mesh, 5 steps) and 14 s (16×16×16 k-mesh, 4 steps) on 4 vCPUs (Intel Xeon).", "revPBE single point with band energies (4 atoms, 9×9×9 k-mesh, bands at 145 k-points): 13 s on 4 vCPUs (Intel Xeon).", "Together these used 7.9 vCPU-minutes."]}}